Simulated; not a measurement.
{"formula": "Ba2IrNbO6", "space_group": "Fm-3m", "property": "dielectric response", "method": {"name": "r²SCAN perturbation theory, at 0 K", "program": "dft"}, "notes": ["The indices and the reflectance, at normal incidence, hold well below the gap and above the vibrations, and the polarisability is by Clausius and Mossotti's relation.", "Tensors have x along a and y in the plane of a and b, and a Born tensor is that of the atom at its site's listed position, with a row for each direction of the field.", "The listed frequencies are harmonic, at Γ and transverse, with each degenerate set given once. Stability away from Γ wasn't calculated.", "The values leave out spin–orbit coupling.", "The remaining notes are on the crystal's structure and ground state.", "In our tests on compounds of Rh, Ir, Pd, Pt or Au with oxygen or a halogen, the gap in r²SCAN was typically 30 to 50% narrower than HSE06's, which may itself be too wide.", "With spin–orbit coupling a gap in r²SCAN is usually too narrow, so it needn't be nearer the real one than the gap without."], "caution": "Some of these results are doubtful; see the notes after them.", "structure": {"cell": {"a": 8.113}, "sites": [["Ba", "8c", 0.25, 0.25, 0.25], ["Ir", "4a", 0, 0, 0], ["Nb", "4b", 0.5, 0.5, 0.5], ["O", "24e", 0.2542, 0, 0]], "relaxed_in": "r²SCAN", "starting_structure": "a calculated one from the Alexandria database"}, "values": {"static_permittivity": 21.7, "electronic_permittivity": 6.86, "ionic_permittivity": 14.8, "refractive_index": 2.62, "principal_refractive_indices": [2.619, 2.619, 2.619], "birefringence": 0.0, "reflectance_below_the_gap": 0.2, "electronic_polarisability_Å3_per_formula_unit": 21.1, "static_permittivity_tensor": [[21.7, 0, 0], [0, 21.7, 0], [0, 0, 21.7]], "electronic_permittivity_tensor": [[6.86, 0, 0], [0, 6.86, 0], [0, 0, 6.86]], "born_charges_e": [{"site": "Ba", "mean": 2.91}, {"site": "Ir", "mean": 1.82}, {"site": "Nb", "mean": 8.85}, {"site": "O", "mean": -2.75, "tensor": [[-5.07, 0, 0], [0, -1.58, 0], [0, 0, -1.58]]}], "infrared_active_frequencies_cm-1": [128, 261, 355, 532], "permittivity_that_each_adds": [5.53, 0.64, 5.1, 3.53], "other_optical_frequencies_cm-1": [123, 154, 319, 381, 691, 772], "highest_polar_longitudinal_frequency_cm-1": 701}, "ground_state": {"method": "r²SCAN", "program": "dft", "energy_above_hull_meV_per_atom": 10, "magnetic_order": "none"}, "notes_on_the_results": {"notes": ["The k-mesh may be coarse for the vibrations. It wasn't refined further, since a small error in their forces would change the static permittivity by under 4%.", "Of the 14.8 that the ions add to the mean permittivity, 5.53 comes from the vibration at 128 cm⁻¹ (kinetic energy 57% Ba and 31% Ir), 5.10 from that at 355 cm⁻¹ (77% O and 17% Nb) and 3.53 from that at 532 cm⁻¹ (96% O). The polar vibrations' mean frequency, weighted by what each adds and taken over inverse squares, is 192 cm⁻¹.", "The lowest optical vibration's kinetic energy is 100% Ba, and the highest one's 100% O.", "The structure's symmetry forbids piezoelectricity."], "on_the_method": {"known_error": "In our tests against measurements, in r²SCAN, electronic permittivities over 5, in transition metals' compounds, were typically 16% too high (12 crystals), and static ones from 20 to 40 were 16% off (20, mostly measured at room temperature)."}}, "run_times": {"this_property": ["r²SCAN DFPT Γ-point phonons, permittivity and Born charges with their ground state (10 atoms, 5×5×5 k-mesh, further k-points of its own for the field's response): 19 s on 16 vCPUs (AMD EPYC)."]}}